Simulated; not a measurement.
{"formula": "C5H10ErNO8", "space_group": "P2_1", "property": "Pockels effect", "method": {"name": "r²SCAN perturbation theory for χ⁽²⁾, the Raman tensors and the Born charges, and r²SCAN+rVV10 finite displacements for the vibrations at Γ, in a clamped cell at 0 K and at low optical frequency", "program": "Our DFT code, with our own scripts for combining those by Veithen, Gonze and Ghosez's formula", "known_error": "The error of these figures isn't known, since our tests against measurement counted no such run."}, "notes": ["The groups that contain hydrogen are held in one orientation here. In a real crystal such groups often turn or are disordered, which can average their share of the effect away.", "The remaining notes are on the crystal's structure and ground state.", "Er is calculated as trivalent, with its 4f electrons held in the core, so their moment and levels are left out. Its PAW file is pslibrary's, regenerated with an added f projector that was set by agreement with VASP.", "The gap in r²SCAN+rVV10 is usually too narrow, but the 4f levels that are left out, above all Pr's and Tb's, can really lie inside a wide gap, and make the real one narrower still."], "structure": {"cell": {"a": 6.555, "b": 7.526, "c": 9.041, "beta": 100.54}, "sites": [["N", "2a", 0.158, -0.0062, 0.1934], ["H", "2a", 0.0654, 0.3958, 0.9852], ["H", "2a", 0.0907, 0.625, 0.9425], ["H", "2a", 0.0625, 0.7916, 0.433], ["H", "2a", 0.1638, 0.4581, 0.8221], ["H", "2a", 0.1582, 0.0558, 0.2967], ["H", "2a", 0.1718, 0.4011, 0.2697], ["H", "2a", 0.2112, 0.8646, 0.2153], ["H", "2a", 0.2574, 0.0578, 0.1348], ["H", "2a", 0.4186, 0.5914, 0.6051], ["H", "2a", 0.3963, 0.8201, 0.0324], ["Er", "2a", 0.3392, 0.0402, 0.7062], ["C", "2a", 0.0279, 0.7343, 0.5371], ["C", "2a", 0.056, 0.4932, 0.8955], ["C", "2a", 0.1511, 0.5437, 0.2457], ["C", "2a", 0.433, 0.4478, 0.5848], ["C", "2a", 0.4957, 0.2526, 0.0285], ["O", "2a", 0.0282, 0.1079, 0.7759], ["O", "2a", 0.112, 0.1164, 0.4756], ["O", "2a", 0.1279, 0.7892, 0.6597], ["O", "2a", 0.311, 0.6347, 0.2407], ["O", "2a", 0.3609, 0.3438, 0.6711], ["O", "2a", 0.3887, 0.1279, 0.9618], ["O", "2a", 0.4777, 0.9006, 0.5209], ["O", "2a", 0.4854, 0.3047, 0.1587]], "relaxed_in": "r²SCAN+rVV10", "starting_structure": "a measured one from the Crystallography Open Database"}, "values": {"largest_r_pm_per_V": null, "largest_n3r_pm_per_V": null, "largest_n3r_over_the_permittivity_along_the_field_pm_per_V": null}, "ground_state": {"method": "r²SCAN+rVV10", "program": "our DFT code", "energy_above_hull_meV_per_atom": 120, "magnetic_order_without_4f_moments": "none"}, "notes_on_the_results": {"notes": ["This run failed a check, so its figures are only in these notes, as calculated, and aren't given as values. The polar vibrations' springs are so weak, above all that of the one at 87 cm⁻¹, that an error of 0.06 eV/Å² in the force constants could change the result by more than a quarter. That vibration's kinetic energy is 28% C, 25% N, 21% O and 19% H.", "The electrons' response keeps r²SCAN's own gap, which is about 5.2 eV on its k-mesh, though a mesh can miss the band edges. The cell is clamped, as above its acoustic resonances, so the part that a piezoelectric strain adds is left out.", "r in pm/V, with its electrons' and its ions' parts in brackets, and x along a, y along b and z normal to both: r₄₁ = −2.06 (+0.08, −2.14), r₄₃ = −1.59 (−0.13, −1.46), r₁₂ = +1.36 (−0.08, +1.44), r₃₂ = −1.02 (−0.12, −0.89), r₅₂ = −0.52 (+0.08, −0.60), r₆₁ = −0.38 (−0.09, −0.29), and the other independent entries are smaller.", "The largest coefficient for any polarisation of the light and direction of the field is 2.71 pm/V, for light polarised at θ = 45° from z and φ = 80° from x, and a field at θ = 54° from z and φ = 17° from x. The clamped permittivity along that field is 7.02.", "Of that coefficient, taken as positive, the electrons give 0.00 pm/V and the ions +2.71. The ions' largest parts come from the vibrations at 87 cm⁻¹ (+1.41 pm/V, with its kinetic energy 28% on C, 25% on N, 21% on O and 19% on H) and 114 cm⁻¹ (+0.86 pm/V, with 33% on C, 33% on O and 26% on H). With the force constants stiffer by an assumed error of 0.06 eV/Å², the largest r would be about 1.95 pm/V. With them as much softer, it could change far more.", "The electrons' refractive index n at low frequency is 1.607 for light polarised at θ = 35° from z and φ = 0° from x; 1.609 along b; 1.645 at θ = 55° from z and φ = 180° from x (x lies along a, and z is normal to a and b). A field E changes the refractive index n by −n³rE/2.", "The product n³r reaches 11.3 pm/V, for about the same light and field as r.", "The ratio of n³r to the clamped permittivity along the field reaches 1.65 pm/V, for light polarised at θ = 43° from z and φ = 80° from x, and a field at θ = 65° from z and φ = 28° from x. There n is 1.612, the clamped permittivity is 6.65, and r is 2.63 pm/V, of which the electrons give −0.03 pm/V and the ions +2.65. The ions' largest parts come from the vibrations at 87 cm⁻¹ (+1.22 pm/V, with its kinetic energy 28% on C, 25% on N, 21% on O and 19% on H) and 114 cm⁻¹ (+0.75 pm/V, with 33% on C, 33% on O and 26% on H). With the force constants stiffer by an assumed error of 0.06 eV/Å², the r in the largest n³r over the permittivity would be about 1.93 pm/V. With them as much softer, it could change far more."]}, "run_times": {"this_property": ["Our DFT code, r²SCAN DFPT Raman tensors and χ⁽²⁾ with their ground state (50 atoms, 12 k-points, 4×4×4 k-mesh for the field's response in a reduced basis): 42 min on 16 vCPUs (Intel Xeon).", "Our DFT code, r²SCAN+rVV10 finite-difference Γ-point phonons with their ground state (50 atoms, 24 k-points): 2.7 h on 16 vCPUs (Intel Xeon).", "Our DFT code, r²SCAN DFPT permittivity and Born charges with their ground state (50 atoms, 24 k-points): 3.5 min on 16 vCPUs (Intel Xeon).", "Together these used 55 vCPU-hours."]}}